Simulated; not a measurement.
{"formula": "In5SnBi", "space_group": "P4/mmm", "property": "Mössbauer parameters", "of": {"nucleus": "119Sn"}, "method": {"name": "r²SCAN", "program": "dft", "known_error": "In our tests its isomer shifts missed 27 measured ones by 0.12 mm/s on average, and its splittings were typically a quarter off, and too large for tin(II)."}, "notes": ["The parameters are for atoms at rest. Velocities are for the γ ray of 23.87 keV. The splitting has the sign of eQVzz, for the excited level's tabulated quadrupole moment Q of −132 mb (Stone, IAEA, INDC(NDS)-0833, 2021).", "The isomer shift is against CaSnO₃ or SnO₂, from the density at the nucleus by a straight line that is fitted to the measured shifts of 27 sites. How well it ranks similar crystals hasn't been tested.", "Spin–orbit coupling is left out, which can move the gradients at and beside In, Sn and Bi. In our tests it moved some heavy elements' by next to nothing, and Bi's in Bi₂Se₃ by over half.", "The remaining notes are on the crystal's structure and ground state.", "r²SCAN puts grey tin, the reference for Sn, about 0.1 eV per atom too far below white tin, the metal (against the real difference in Mehl et al., arXiv:2010.07168). So a metal's formation energy can be about 0.1 eV too high for each Sn atom, as our fit to measured intermetallics also finds, with a wide scatter. That changes its energy above the hull only where elemental Sn is a competing phase."], "structure": {"cell": {"a": 4.5, "c": 9.942}, "sites": [["In", "1a", 0, 0, 0], ["In", "4i", 0, 0.5, 0.2644], ["Sn", "1c", 0.5, 0.5, 0], ["Bi", "1d", 0.5, 0.5, 0.5]], "relaxed_in": "r²SCAN", "starting_structure": "a calculated one from the Alexandria database"}, "values": {"sites": {"Sn": {"isomer_shift_mm_per_s": 2.83, "quadrupole_splitting_mm_per_s": -0.44, "Vzz_1e21_V_per_m2": 5.35, "asymmetry": 0, "Vzz_axis": "along c"}}}, "ground_state": {"method": "r²SCAN", "program": "dft", "energy_above_hull_meV_per_atom": 88, "magnetic_order": "none"}, "notes_on_the_results": {"notes": ["By Löwdin's projections, Sn's valence shell holds 1.57 s and 2.28 p electrons, of which the p orbital along the axis of Vzz holds 0.72 electrons, and the two across it 0.78 each on average. These counts move charge from anions to cations, so they compare only between sites with like neighbours, and to about 0.03 electron. In our tests an imbalance of under 0.2 electron followed the gradient poorly. In a few test crystals an s electron was worth about +3.6 mm/s of shift, and a p electron −0.4."]}, "run_times": {"this_property": ["r²SCAN single point with electric field gradients (7 atoms, 1,960 k-points): 13 s on 16 vCPUs (AMD EPYC).", "r²SCAN single point with electric field gradients (7 atoms, 968 k-points): 21 s on 4 vCPUs (AMD EPYC).", "r²SCAN single point (7 atoms, 432 k-points): 13 s on 4 vCPUs (AMD EPYC).", "Together these used 5.7 vCPU-minutes."]}}